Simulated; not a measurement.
{"formula": "SrCa3Se4", "space_group": "Cmmm", "property": "dielectric response", "method": {"name": "r²SCAN perturbation theory for the field, and r²SCAN+rVV10 finite displacements for the vibrations, at 0 K", "program": "dft", "known_error": "In our tests against measurements, in r²SCAN, electronic permittivities of main-group and closed-shell compounds were typically 4% too high (65 crystals), and static ones under 20 were 4% off (85, mostly measured at room temperature)."}, "notes": ["The indices and the reflectance, at normal incidence, hold well below the gap and above the vibrations, and the polarisability is by Clausius and Mossotti's relation. A single permittivity is a mean over directions, and the single index and the reflectance follow from the mean electronic permittivity. The principal indices are listed lowest first, and the birefringence is their spread.", "Tensors have x along a and y in the plane of a and b, and a Born tensor is that of the atom at its site's listed position, with a row for each direction of the field. An element's sites are numbered in the structure's order.", "The listed frequencies are harmonic, at Γ and transverse, with each degenerate set given once. Stability away from Γ wasn't calculated.", "The remaining notes are on the crystal's structure and ground state.", "The gap in r²SCAN+rVV10 is typically 20 to 30% too narrow, by our tests."], "structure": {"cell": {"a": 8.481, "b": 11.99, "c": 4.239}, "sites": [["Sr", "2a", 0, 0, 0], ["Ca", "2b", 0.5, 0, 0], ["Ca", "4f", 0.25, 0.25, 0.5], ["Se", "4h", 0.2589, 0, 0.5], ["Se", "4i", 0, 0.2544, 0]], "relaxed_in": "r²SCAN+rVV10", "starting_structure": "a calculated one from the Alexandria database"}, "values": {"static_permittivity": 10.8, "electronic_permittivity": 5.01, "ionic_permittivity": 5.83, "refractive_index": 2.24, "principal_refractive_indices": [2.238, 2.24, 2.24], "birefringence": 0.001, "reflectance_below_the_gap": 0.146, "electronic_polarisability_Å3_per_formula_unit": 29.4, "static_permittivity_tensor": [[10.8, 0, 0], [0, 10.9, 0], [0, 0, 10.8]], "electronic_permittivity_tensor": [[5.02, 0, 0], [0, 5.02, 0], [0, 0, 5.01]], "born_charges_e": [{"site": "Sr", "mean": 2.35, "tensor": [[2.4, 0, 0], [0, 2.34, 0], [0, 0, 2.3]]}, {"site": "Ca1", "mean": 2.29, "tensor": [[2.24, 0, 0], [0, 2.28, 0], [0, 0, 2.35]]}, {"site": "Ca2", "mean": 2.35, "tensor": [[2.35, -0.08, 0], [-0.08, 2.36, 0], [0, 0, 2.35]]}, {"site": "Se1", "mean": -2.33, "tensor": [[-2.3, 0, 0], [0, -2.38, 0], [0, 0, -2.31]]}, {"site": "Se2", "mean": -2.34, "tensor": [[-2.37, 0, 0], [0, -2.29, 0], [0, 0, -2.37]]}], "infrared_active_frequencies_cm-1": [80, 80, 117, 133, 141, 142, 169, 170, 172, 179, 188, 191, 239, 243], "permittivity_that_each_adds": [0.03, 0.03, 0.15, 0.12, 0.07, 0.02, 1.6, 1.27, 1.61, 0.17, 0.51, 0.13, 0.07, 0.03], "other_optical_frequencies_cm-1": [110, 112, 132, 134, 145, 153, 166], "highest_polar_longitudinal_frequency_cm-1": 262}, "ground_state": {"method": "r²SCAN+rVV10", "program": "dft", "energy_above_hull_meV_per_atom": 12, "magnetic_order": "none"}, "notes_on_the_results": {"notes": ["Of the 5.83 that the ions add to the mean permittivity, 1.61 comes from the vibration at 172 cm⁻¹ (kinetic energy 72% Ca and 27% Se), 1.60 from that at 169 cm⁻¹ (67% Ca and 31% Se) and 1.27 from that at 170 cm⁻¹ (70% Ca and 30% Se). The lowest vibration that adds 0.1 or more is at 117 cm⁻¹ (51% Se and 40% Sr), and adds 0.15. The polar vibrations' mean frequency, weighted by what each adds and taken over inverse squares, is 169 cm⁻¹.", "The lowest optical vibration's kinetic energy is 62% Se, 19% Sr and 19% Ca, and the highest one's 94% Ca.", "The structure's symmetry forbids piezoelectricity."]}, "run_times": {"this_property": ["r²SCAN+rVV10 finite-difference Γ-point phonons with their ground state (8 atoms, 80 k-points): 50 s on 16 vCPUs (Intel Xeon).", "r²SCAN DFPT permittivity and Born charges with their ground state (8 atoms, 80 k-points, further k-points of its own for the field's response): 15 s on 16 vCPUs (AMD EPYC).", "Together these used 17 vCPU-minutes."]}}